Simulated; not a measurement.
{"formula": "Ni4SnAs3", "space_group": "Imm2", "property": "Mössbauer parameters", "of": {"nucleus": "119Sn"}, "method": {"name": "r²SCAN", "program": "dft", "known_error": "In our tests its isomer shifts missed 27 measured ones by 0.12 mm/s on average, and its splittings were typically a quarter off, and too large for tin(II)."}, "notes": ["The parameters are for atoms at rest. Velocities are for the γ ray of 23.87 keV. The splitting has the sign of eQVzz, for the excited level's tabulated quadrupole moment Q of −132 mb (Stone, IAEA, INDC(NDS)-0833, 2021).", "The isomer shift is against CaSnO₃ or SnO₂, from the density at the nucleus by a straight line that is fitted to the measured shifts of 27 sites. How well it ranks similar crystals hasn't been tested.", "Spin–orbit coupling is left out, which can move the gradients at and beside Sn. In our tests it moved some heavy elements' by next to nothing, and Bi's in Bi₂Se₃ by over half.", "Where the asymmetry is near 1, the signs and Vzz's axis say little."], "structure": {"cell": {"a": 3.649, "b": 10.171, "c": 6.341}, "sites": [["Ni", "4d", 0, 0.124, 0], ["Ni", "4d", 0, 0.3661, 0.0488], ["Sn", "2a", 0, 0, 0.3594], ["As", "2b", 0, 0.5, 0.3512], ["As", "4d", 0, 0.2654, 0.6913]], "relaxed_in": "r²SCAN", "starting_structure": "a calculated one, made by putting other elements into a structure from the Materials Project or the Crystallography Open Database and relaxing it with the learned potential PET-OMat"}, "values": {"sites": {"Sn": {"isomer_shift_mm_per_s": 1.96, "quadrupole_splitting_mm_per_s": -0.66, "Vzz_1e21_V_per_m2": 7.07, "asymmetry": 0.89, "Vzz_axis": "along b"}}}, "ground_state": {"method": "r²SCAN", "program": "dft", "energy_above_hull_meV_per_atom": 11, "magnetic_order": "none"}, "notes_on_the_results": {"notes": ["By Löwdin's projections, Sn's valence shell holds 1.55 s and 2.64 p electrons, of which the p orbital along the axis of Vzz holds 0.84 electrons, and the two across it 0.90 each on average. These counts move charge from anions to cations, so they compare only between sites with like neighbours, and to about 0.03 electron. In our tests an imbalance of under 0.2 electron followed the gradient poorly. In a few test crystals an s electron was worth about +3.6 mm/s of shift, and a p electron −0.4."]}, "run_times": {"this_property": ["r²SCAN single point with electric field gradients, 2 runs (8 atoms): 24 s (1,600 k-points) and 40 s (3,600 k-points) on 16 vCPUs (AMD EPYC).", "r²SCAN single point (8 atoms, 864 k-points): 66 s on 4 vCPUs (AMD EPYC).", "Together these used 21 vCPU-minutes."]}}